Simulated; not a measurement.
{"formula": "Ge2Sb2Se5", "space_group": "P-3m1", "property": "quasiparticle band gap", "method": {"name": "G₀W₀ from r²SCAN, without phonons or spin–orbit coupling, but for the values that name the coupling", "program": "dft", "known_error": "In our tests on 16 semiconductors with heavy atoms, none an oxide, G₀W₀ from r²SCAN missed the measured band gap by 0.2 eV on average without spin–orbit coupling, and by 0.13 with it."}, "notes": ["For the gap with spin–orbit coupling, each band edge is moved as the coupling moves it in r²SCAN.", "The DFT code gives the quasiparticle levels, and our own scripts extrapolate them in plane waves and k-points and interpolate them onto a denser mesh of k-points."], "structure": {"cell": {"a": 3.997, "c": 16.174}, "sites": [["Ge", "2d", "1/3", "2/3", 0.0998], ["Sb", "2c", 0, 0, 0.3156], ["Se", "1a", 0, 0, 0], ["Se", "2d", "1/3", "2/3", 0.4114], ["Se", "2d", "1/3", "2/3", 0.8027]], "relaxed_in": "r²SCAN+rVV10", "starting_structure": "a calculated one, made by putting other elements into a structure from the Materials Project or the Crystallography Open Database and relaxing it with the learned potential PET-OMat"}, "values": {"band_gap_eV": 0.51, "gap_type": "direct", "valence_top_at": "Γ", "conduction_bottom_at": "Γ", "least_direct_gap_eV": 0.51, "numerical_error_eV": 0.06, "quasiparticle_weight_at_valence_top": 0.76, "quasiparticle_weight_at_conduction_bottom": 0.77, "gap_between_the_same_states_in_r²SCAN_eV": 0.32, "gap_between_the_same_states_with_bare_exchange_eV": 3.4, "band_gap_with_spin_orbit_eV": 0.43, "least_direct_gap_with_spin_orbit_eV": 0.43}, "ground_state": {"method": "r²SCAN+rVV10", "program": "dft", "energy_above_hull_meV_per_atom": 41, "band_gap_eV": 0.31, "band_gap_with_spin_orbit_eV": 0.24, "magnetic_order": "none"}, "notes_on_the_results": {"notes": ["G₀W₀ starts from r²SCAN without rVV10, whose gap on this structure is 0.32 eV.", "On 72 k-points, with the screening and the empty bands cut off at 100 eV, G₀W₀'s gap is an unconverged 0.34 eV. Extrapolating the mesh, from 36 and 72 points, changes that by +0.03 eV. Extrapolating the basis, by runs with harder PAW files and cutoffs of up to 260 eV on a coarser mesh, and by a remainder that is fitted to higher cutoffs in small cells, changes it by +0.14 eV. The numerical error is about ±0.06 eV, mostly from the basis.", "With the coupling, r²SCAN's least direct gap is 0.26 eV. Its bands are taken not to be inverted, since the states on the gap's two sides don't exchange their weights on the elements."]}, "run_times": {"this_property": ["G₀W₀@r²SCAN quasiparticle energies with their ground state, 3 runs (9 atoms): from 12 s (36 k-points, 577 bands, 100 eV screening cutoff) to 37 s (4 k-points, 2,205 bands, 260 eV screening cutoff) on 16 vCPUs (AMD EPYC), summing to 72 s.", "G₀W₀@r²SCAN quasiparticle energies with their ground state, 3 runs (9 atoms, 4 k-points): from 12 s (577 bands, 100 eV screening cutoff) to 40 s (1,152 bands, 165 eV screening cutoff) on 4 vCPUs (AMD EPYC), summing to 77 s.", "r²SCAN+rVV10 single point with band energies (9 atoms, 144 k-points, bands at 13 k-points): 12 s on 4 vCPUs (AMD EPYC).", "r²SCAN single point, 2 runs (9 atoms): 6 s (72 k-points) and 9 s (225 k-points) on 4 vCPUs (AMD EPYC).", "r²SCAN single point with band energies, 3 runs (9 atoms, 144 k-points): from 8 s (bands at 4 k-points) to 16 s (bands at 95 k-points) on 4 vCPUs (AMD EPYC), summing to 35 s.", "r²SCAN+SOC single point with band energies, 2 runs (9 atoms, 98 k-points): 10 s (with a search for the band edges over many further k-points) and 11 s (bands at 8 k-points) on 16 vCPUs (AMD EPYC).", "r²SCAN single point with band energies (9 atoms, 98 k-points, bands at 8 k-points): 8 s on 4 vCPUs (AMD EPYC).", "Together these used 35 vCPU-minutes."]}}